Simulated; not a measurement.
{"formula": "Sr3Ru4Sn4", "space_group": "I-43m", "property": "Mössbauer parameters", "of": {"nucleus": "119Sn"}, "method": {"name": "r²SCAN", "program": "dft", "known_error": "In our tests its isomer shifts missed 27 measured ones by 0.12 mm/s on average, and its splittings were typically a quarter off, and too large for tin(II)."}, "notes": ["The parameters are for atoms at rest. Velocities are for the γ ray of 23.87 keV. The splitting has the sign of eQVzz, for the excited level's tabulated quadrupole moment Q of −132 mb (Stone, IAEA, INDC(NDS)-0833, 2021).", "The isomer shift is against CaSnO₃ or SnO₂, from the density at the nucleus by a straight line that is fitted to the measured shifts of 27 sites. How well it ranks similar crystals hasn't been tested.", "Spin–orbit coupling is left out, which can move the gradients at and beside Sn. In our tests it moved some heavy elements' by next to nothing, and Bi's in Bi₂Se₃ by over half."], "structure": {"cell": {"a": 8.117}, "sites": [["Sr", "6b", 0, 0.5, 0.5], ["Ru", "8c", 0.1184, 0.1184, 0.1184], ["Sn", "8c", 0.3044, 0.3044, 0.3044]], "relaxed_in": "r²SCAN", "starting_structure": "a calculated one from the Open Quantum Materials Database"}, "values": {"sites": {"Sn": {"isomer_shift_mm_per_s": 1.8, "quadrupole_splitting_mm_per_s": 1.36, "Vzz_1e21_V_per_m2": -16.5, "asymmetry": 0, "Vzz_axis": "along ⟨111⟩ (towards a neighbouring Ru)"}}}, "ground_state": {"method": "r²SCAN", "program": "dft", "energy_above_hull_meV_per_atom": 83, "magnetic_order": "none"}, "notes_on_the_results": {"notes": ["By Löwdin's projections, Sn's valence shell holds 1.31 s and 2.81 p electrons, of which the p orbital along the axis of Vzz holds 0.95 electrons, and the two across it 0.93 each on average. These counts move charge from anions to cations, so they compare only between sites with like neighbours, and to about 0.03 electron. In our tests an imbalance of under 0.2 electron followed the gradient poorly. In a few test crystals an s electron was worth about +3.6 mm/s of shift, and a p electron −0.4."]}, "run_times": {"this_property": ["r²SCAN single point with electric field gradients, 2 runs (11 atoms): 12 s (7×7×7 k-mesh) and 19 s (9×9×9 k-mesh) on 4 vCPUs (AMD EPYC).", "r²SCAN single point (11 atoms, 7×7×7 k-mesh): 23 s on 4 vCPUs (AMD EPYC).", "Together these used 3.6 vCPU-minutes."]}}